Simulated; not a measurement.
{"formula": "C2H3N", "space_group": "Cmc2_1", "property": "Bader charges", "method": {"name": "r²SCAN+rVV10, with Bader's analysis of the density", "program": "our DFT code", "known_error": "In our tests on over 100 crystals, our DFT code's and VASP's mean charges of an element differed by 0.01 e in the median, and by about 0.3 e at most, in perchlorates, where our DFT code's match a calculation with all the electrons."}, "notes": ["Sites are numbered by element in the order of the structure's list, and are given only where an element's atoms differ by 0.05 e or more.", "A Bader charge is not an oxidation state: in a salt it's usually smaller, and in an alloy it also counts how the atoms share the space.", "Our own script averages the atoms' charges, and gives any maximum of the density on a bond between two like atoms of a non-metal or metalloid to those atoms.", "The remaining notes are on the crystal's structure and ground state.", "In a crystal of molecules, the gap in r²SCAN+rVV10 was typically 35 to 45% narrower than by G₀W₀ in our tests."], "caution": "The crystal's structure or ground state is in some doubt; see the notes after the results.", "structure": {"cell": {"a": 5.805, "b": 5.113, "c": 7.587}, "sites": [["C", "4a", 0, 0.0627, 0], ["C", "4a", 0, 0.2761, 0.1241], ["H", "4a", 0, 0.1232, 0.5709], ["H", "8b", 0.1531, 0.0746, 0.9168], ["N", "4a", 0, 0.4468, 0.2239]], "relaxed_in": "r²SCAN+rVV10", "starting_structure": "a measured one from the Crystallography Open Database"}, "values": {"mean_charges_e": {"C": 0.51, "H": 0.11, "N": -1.35}, "charges_of_unlike_sites_e": {"C1": 0.05, "C2": 0.96}, "mean_basin_volumes_Å3": {"C": 9.5, "H": 5.6, "N": 20.6}}, "ground_state": {"method": "r²SCAN+rVV10", "program": "our DFT code", "energy_above_hull_meV_per_atom": 229, "magnetic_order": "none"}, "notes_on_the_results": {"notes": ["The remaining notes are on the crystal's structure and ground state.", "Its volume ends 13% smaller and its cell's a ends 6% shorter than in the measured structure from which it began. The calculation leaves out thermal and zero-point expansion.", "Another structure of this formula, in space group P2_12_12_1, made of separate C₄H₆N₂ molecules, lies 87 meV per atom below the crystal."]}, "run_times": {"this_property": ["Our DFT code, r²SCAN+rVV10 single point with Bader charges (12 atoms, 400 k-points): 25 s on 4 vCPUs (Intel Xeon)."]}}